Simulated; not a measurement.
{"formula": "MgSnF4", "space_group": "P-1", "property": "Seebeck coefficient against doping and temperature", "of": {"carriers": "electrons"}, "method": {"name": "Boltzmann equation at a constant relaxation time, on r²SCAN's bands with spin–orbit coupling", "program": "The DFT code and BoltzTraP2 26.3.1", "known_error": "In our only tests with gaps over 1 eV in r²SCAN, on three oxides and TiCoSb, whose gaps reach 2.2 eV, it fell short of all 14 measured coefficients, typically by a third."}, "notes": ["BoltzTraP2 interpolated the bands from 434 k-points that symmetry leaves distinct, and misses further points near the edges by about 1 meV.", "Each mass is that of one parabolic band with as many electrons and the same conductivity or Seebeck coefficient.", "The values without an axis are for grains of all orientations side by side. In so low a symmetry the axes are the conductivity's principal ones, which are found anew at each doping and temperature.", "While one sign of carrier conducts, the coefficient depends on how the relaxation time changes with energy, and not on its length. The second set of values has scattering in proportion to the density of states, which in doped crystals missed measurements by more, nearly always falling short, and sometimes had the wrong sign.", "Doping only moves the Fermi level in the static crystal's bands, which is crude at 10²¹ per cm³. Phonon drag and polarons are left out, and whether the crystal can be so doped or so heated isn't calculated.", "The remaining notes are on the crystal's structure and ground state.", "The gap of a halide in r²SCAN is typically 25 to 35% too narrow, by our tests."], "caution": "Some of these results are doubtful; see the notes after them.", "structure": {"cell": {"a": 4.967, "b": 5.423, "c": 6.6, "alpha": 73.39, "beta": 71.06, "gamma": 89.87}, "sites": [["Mg", "1a", 0, 0, 0], ["Mg", "1e", 0.5, 0.5, 0], ["Sn", "2i", 0.231, 0.7337, 0.5722], ["F", "2i", 0.0183, 0.9669, 0.3066], ["F", "2i", 0.1864, 0.4475, 0.298], ["F", "2i", 0.2425, 0.3382, 0.8856], ["F", "2i", 0.3367, 0.8193, 0.8846]], "relaxed_in": "r²SCAN", "starting_structure": "a calculated one from the Alexandria database"}, "values": {"net_doping_per_cm3": [1e+18, 1e+19, 1e+20, 1e+21], "seebeck_coefficient_microvolt_per_K": {"300 K": [-665, -467, -275, -109], "600 K": [-751, -552, -355, -165], "900 K": [-786, -588, -390, -193]}, "seebeck_coefficient_with_scattering_by_density_of_states_microvolt_per_K": {"300 K": [-588, -391, -203, -72], "600 K": [-704, -506, -311, -143], "900 K": [-764, -566, -369, -185]}, "seebeck_coefficient_by_axis_microvolt_per_K": {"best conducting": {"300 K": [-669, -472, -279, -115], "600 K": [-757, -559, -361, -170], "900 K": [-790, -592, -393, -195]}, "second": {"300 K": [-653, -455, -262, -91], "600 K": [-732, -534, -337, -146], "900 K": [-774, -576, -378, -184]}, "third": {"300 K": [-663, -465, -272, -93], "600 K": [-737, -538, -341, -148], "900 K": [-785, -587, -389, -198]}}, "conductivity_over_relaxation_time_1e18_per_ohm_m_s": {"300 K": [0.022, 0.22, 2.2, 20], "600 K": [0.019, 0.19, 1.9, 18], "900 K": [0.017, 0.17, 1.7, 16]}, "conductivity_over_relaxation_time_by_axis_1e18_per_ohm_m_s": {"best conducting": {"300 K": [0.047, 0.47, 4.7, 44], "600 K": [0.042, 0.42, 4.2, 40], "900 K": [0.038, 0.38, 3.8, 37]}, "second": {"300 K": [0.016, 0.16, 1.6, 13], "600 K": [0.012, 0.12, 1.2, 10], "900 K": [0.01, 0.1, 0.98, 8.9]}, "third": {"300 K": [0.0031, 0.031, 0.31, 2.7], "600 K": [0.0025, 0.025, 0.24, 2.1], "900 K": [0.0021, 0.021, 0.21, 1.9]}}, "fermi_level_above_the_conduction_band_bottom_eV": {"300 K": [-0.13, -0.07, -0.01, 0.08], "600 K": [-0.33, -0.21, -0.08, 0.06], "900 K": [-0.54, -0.36, -0.18, 0.02]}, "conductivity_mass_in_electron_masses": {"300 K": [1.3, 1.3, 1.3, 1.4], "600 K": [1.5, 1.5, 1.5, 1.6], "900 K": [1.7, 1.7, 1.7, 1.8]}, "seebeck_mass_in_electron_masses": {"300 K": [3.8, 3.8, 3.9, 4.0], "600 K": [3.7, 3.7, 3.7, 3.5], "900 K": [3.2, 3.2, 3.2, 3.0]}, "highest_power_factor_over_relaxation_time_1e10_W_per_m_K2_s": {"300 K": 25, "600 K": 48, "900 K": 59}, "doping_at_that_power_factor_per_cm3": {"300 K": 6e+20, "600 K": 9e+20, "900 K": 1e+21}, "seebeck_coefficient_at_that_power_factor_microvolt_per_K": {"300 K": -144, "600 K": -171, "900 K": -193}, "gap_of_these_bands_eV": 4.02}, "ground_state": {"method": "r²SCAN", "program": "dft", "energy_above_hull_meV_per_atom": 27, "magnetic_order": "none"}, "notes_on_the_results": {"notes": ["The bands have a gap of 4.02 eV, against a gap of 4.05 eV without spin–orbit coupling.", "Within 0.3 eV of their bottom, the conduction bands have minima at a point near k = (−0.4, 0.31, 0.32) (2 valleys) and at a point near k = (−0.04, 0.1, 0.5) (2 valleys, 0.05 eV higher). Here k is in the reciprocal axes of the conventional cell. Valleys with a barrier of under 15 meV between them count as one.", "The highest power factor is sought among the dopings of 10¹⁷ to 10²¹ per cm³ that give the coefficient the carriers' own sign, and leave the Fermi level within 0.5 eV of the gap. At 900 K it is still rising at one of those limits.", "The remaining notes are on the crystal's structure and ground state.", "Learned potentials relaxed some other structures of this formula and put them higher, and DFT didn't calculate them, so one may still be lower."]}, "run_times": {"this_property": ["r²SCAN+SOC single point with band energies, 3 runs (12 atoms, 60 k-points): from 6 s (bands at 20 k-points) to 53 s (bands at 313 k-points) on 16 vCPUs, summing to 87 s.", "BoltzTraP2, band interpolation and Boltzmann transport (12 atoms, 4 bands, 434 irreducible k-points): 9 s on 4 vCPUs (AMD EPYC).", "BoltzTraP2, band interpolation and search for valleys (12 atoms, 4 bands, 434 irreducible k-points): 7 s on 4 vCPUs (Intel Xeon).", "Together these used 24 vCPU-minutes."]}}